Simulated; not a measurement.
{"formula": "ZrPtZn11", "space_group": "C2/m", "property": "relaxed structure and formation energy", "method": {"name": "r²SCAN", "program": "dft", "known_error": "On alloys and other crystals with few anions or none in our tests, it missed measured formation enthalpies by 0.05 eV per atom and volumes by 1.5% on average. Its competing phases and elements may have used any of our builds. Put on one zero, their energies agreed within 0.13 meV per atom in nine of ten, but about one magnetic run in fifty ended in another state."}, "notes": ["A learned potential took the relaxation's first steps, and DFT finished it. No distortion of lower symmetry was looked for, except any that an order of spins or orbitals brings, so the crystal may be unstable against one.", "The values with spin–orbit coupling rest on a further run, with no atom moved. All the others leave it out.", "The hull is built from a list of measured and predicted phases of these elements, in the same method. Most of those were relaxed by a learned potential and then loosely by DFT, which in a few left the potential's cell as it was.", "In our tests the cohesive energies of 22 transition metals missed by 0.4 eV per atom on average, and a compound carries its elements' errors in proportion.", "The states at the Fermi level are averaged over about 0.1 eV.", "A label such as Zn1 counts that element's sites, in the structure's order.", "The formation energy is relative to ω-Zr (lower in r²SCAN than its usual form), fcc Pt and hcp Zn.", "Our list of phases has no other structure of this formula, so none was compared."], "structure": {"cell": {"a": 5.083, "b": 12.3, "c": 6.626, "beta": 112.02}, "sites": [["Zr", "2a", 0, 0, 0], ["Pt", "2c", 0, 0, 0.5], ["Zn", "2d", 0, 0.5, 0.5], ["Zn", "4e", 0.25, 0.25, 0], ["Zn", "8j", 0.0989, 0.3937, 0.2092], ["Zn", "8j", 0.1675, 0.1752, 0.3503]], "relaxed_in": "r²SCAN", "before_relaxation": {"source": "a calculated one from the Alexandria database", "space_group": "C2/m", "cell": {"a": 5.183, "b": 12.46, "c": 6.688, "beta": 112.04}, "sites": [["Zr", "2a", 0, 0, 0], ["Pt", "2c", 0, 0, 0.5], ["Zn", "2d", 0, 0.5, 0.5], ["Zn", "4e", 0.25, 0.25, 0], ["Zn", "8j", 0.1005, 0.3938, 0.2086], ["Zn", "8j", 0.1654, 0.1749, 0.3499]]}}, "values": {"formation_energy_eV_per_atom": -0.253, "energy_above_hull_meV_per_atom": 23, "cohesive_energy_eV_per_atom": 2.37, "band_gap_eV": 0.0, "states_at_fermi_level_per_eV_per_atom": 0.28, "unenhanced_sommerfeld_coefficient_mJ_per_K2_per_mol_of_atoms": 0.65, "density_g_per_cm3": 8.7, "volume_Å3_per_atom": 14.77, "magnetic_order": "none", "formation_energy_with_spin_orbit_eV_per_atom": -0.249, "band_gap_with_spin_orbit_eV": 0.0, "states_at_fermi_level_with_spin_orbit_per_eV_per_atom": 0.28, "dimensions_of_bonding": 3, "is_polar": false, "nearest_neighbours_Å": {"Zn–Zn": 2.52, "Pt–Zn": 2.54, "Zr–Zn": 3.05}, "neighbours": {"Zr": "18 Zn at 3.05 to 3.33 Å and 2 Pt at 3.31 Å", "Pt": "10 Zn (2 at 2.54, 4 at 2.58 and 4 at 2.64 Å) and 2 Zr at 3.31 Å [icosahedron]", "Zn1": "8 Zn (4 at 2.53 and 4 at 2.69 Å), 2 Pt at 2.54 Å and 2 Zr at 3.33 Å [icosahedron]", "Zn2": "10 Zn at 2.52 to 2.67 Å and 2 Zr at 3.33 Å [icosahedron]", "Zn3": "9 Zn at 2.52 to 2.84 Å, 1 Pt at 2.58 Å and 2 Zr at 3.12 and 3.15 Å [distorted icosahedron]", "Zn4": "12 Zn at 2.60 to 3.21 Å, 1 Pt at 2.64 Å and 1 Zr at 3.05 Å"}, "lowest_mixture_of_other_formulas": [{"formula": "Zr5Zn39", "space_group": "C2/m", "share_of_atoms": 0.55, "formation_energy_eV_per_atom": -0.203, "structure_is_from": "the Materials Project"}, {"formula": "Pt2Zn11", "space_group": "I-43m", "share_of_atoms": 0.406, "formation_energy_eV_per_atom": -0.306, "structure_is_by_analogy": true}, {"formula": "ZrPtZn", "space_group": "Cmcm", "share_of_atoms": 0.043, "formation_energy_eV_per_atom": -0.914, "structure_is_from": "Alexandria"}], "energy_above_that_mixture_meV_per_atom": 23}, "notes_on_the_results": {"notes": ["No lower state came from starting with parallel or opposed spins."]}, "run_times": {"relaxation_and_ground_state": ["The learned potential PET-MAD, first guess at the structure, which DFT may not use (13 atoms): 18 s on 4 vCPUs (Intel Xeon).", "r²SCAN single point, 2 runs (13 atoms): 18 s (192 k-points, light settings) and 23 s (48 k-points, spin-polarised) on 4 vCPUs (AMD EPYC).", "r²SCAN single point, 8 runs: from 12 s (13 atoms, 192 k-points, spin-polarised, light settings) to 35 s (26 atoms, 96 k-points, spin-polarised, light settings) on 16 vCPUs (AMD EPYC), summing to 2.8 min.", "r²SCAN relaxation, 2 runs (13 atoms): 20 s (240 k-points, 5 steps) and 21 s (450 k-points, 4 steps) on 16 vCPUs (AMD EPYC).", "r²SCAN single point with band energies (13 atoms, 240 k-points, bands at 338 k-points): 17 s on 16 vCPUs (AMD EPYC).", "r²SCAN single point with density of states (13 atoms, 108 k-points, 864-point k-mesh for the density of states): 14 s on 16 vCPUs (AMD EPYC).", "r²SCAN+SOC single point with density of states (13 atoms, 108 k-points, 864-point k-mesh for the density of states): 55 s on 16 vCPUs (AMD EPYC).", "Together these used 83 vCPU-minutes."]}}